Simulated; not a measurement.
{"formula": "CuIn5S8", "space_group": "P-42m", "property": "band gap", "method": {"name": "HSE06, without phonons or spin–orbit coupling, but for the values that name the coupling", "program": "dft", "known_error": "In our tests on 80 compounds of Cu or Ag, HSE06 missed the measured gap by 0.35 eV on average, and was usually too narrow."}, "structure": {"cell": {"a": 5.606, "c": 11.099}, "sites": [["Cu", "1a", 0, 0, 0], ["In", "1b", 0.5, 0.5, 0.5], ["In", "4m", 0, 0.5, 0.2366], ["S", "4n", 0.2365, 0.2365, 0.3796], ["S", "4n", 0.2488, 0.2488, 0.8915]], "relaxed_in": "r²SCAN", "starting_structure": "a guess, made by putting other elements into another crystal's structure, and relaxing or resizing it with learned potentials"}, "values": {"band_gap_eV": 1.54, "gap_type": "direct", "valence_top_at": "Γ", "conduction_bottom_at": "Γ", "least_direct_gap_eV": 1.54, "band_gap_with_spin_orbit_eV": 1.51}, "measured": ["Measured on CuIn5S8 (alloy, Fd-3m): band gap 1.3 eV (optical absorption).", "Measured on CuIn5S8 (alloy, Fd-3m): band gap 1.28 eV (300 K, photoresponse edge of a surface barrier).", "Measured on CuIn5S8 (alloy, Fd-3m): band gap 1.35 eV (0 K, intrinsic resistivity and Hall effect).", "Measured on CuIn5S8 (alloy, Fd-3m): smallest direct gap 1.62 eV (300 K, photoresponse edge of a surface barrier)."], "ground_state": {"method": "r²SCAN", "program": "dft", "energy_above_hull_meV_per_atom": 38, "band_gap_eV": 0.72, "magnetic_order": "none"}, "notes_on_the_results": {"notes": ["The valence bands are as high at A, to within 0.01 eV.", "The gap with spin–orbit coupling is HSE06's, less the 0.03 eV that the coupling takes from the gap in r²SCAN on this structure.", "The remaining notes are on the crystal's structure and ground state.", "The crystal lies 38 meV per atom above another structure of this formula, one from the Materials Project in space group F-43m."]}, "run_times": {"this_property": ["HSE06 single point with band energies (14 atoms, 75 k-points, bands at 6 k-points): 39 s on 16 vCPUs (AMD EPYC).", "r²SCAN+SOC single point with band energies (14 atoms, 75 k-points, with a search for the band edges over many further k-points): 42 s on 16 vCPUs (AMD EPYC).", "Together these used 22 vCPU-minutes.", "Of these, the runs added for a study of the band edges with spin–orbit coupling (methods run: r²SCAN+SOC) used 11 vCPU-minutes.", "A calculation may also rest on runs that weren't added for it."]}}